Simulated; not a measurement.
{"series": "Grain boundaries in Au (fcc): symmetric tilt about [-111]", "what_changes": "the tilt angle, which is 0° on (110)", "about": "These values are gathered from the members' own records, and the series may have further members that aren't given here. A pair of members is compared in the methods that have both. The methods disagree on it if two put it in opposite orders, each by more than any stated margin, and it's otherwise too close to tell if one is within that margin. Signs are counted likewise. A percentage is null where the mean size is within the margin. Agreement between methods doesn't show that they're right.", "quantities": [{"quantity": "the boundary's energy, in J/m²", "methods_and_checks": ["DFT at 0 K in the DFT code, on the lowest form that a search with potentials found, but for any that was set aside. r²SCAN relaxed it, and PBEsol and RPBE are single points, scaled to their own bulk volumes. The parted faces keep the boundary's repeat, with no larger reconstruction, and may keep part of the boundary. This sort missed its lab check, of clean boundaries in metals. The median of three of our higher-energy boundaries stood for a polycrystal. The energies were measured hot, and ours are at 0 K. Works of separation are unchecked."], "members": [{"member": "21.8°, Σ21 (541)[-111] symmetric tilt boundary", "note": "The grains are distorted even in their middles (an atom's neighbours lie up to 0.18 Å from their places), so the two boundaries interact. ", "r²SCAN": 0.375, "PBEsol": 0.492, "RPBE": 0.315}, {"member": "27.8°, Σ13 (431)[-111] symmetric tilt boundary", "note": "The grains are distorted even in their middles (an atom's neighbours lie up to 0.13 Å from their places), so the two boundaries interact. ", "r²SCAN": 0.41, "PBEsol": 0.535, "RPBE": 0.343}, {"member": "38.2°, Σ7 (321)[-111] symmetric tilt boundary", "r²SCAN": 0.347, "PBEsol": 0.482, "RPBE": 0.289}, {"member": "46.8°, Σ19 (532)[-111] symmetric tilt boundary", "r²SCAN": 0.37, "PBEsol": 0.497, "RPBE": 0.308}, {"member": "60.0°, Σ3 (112)[1-10] symmetric tilt boundary", "r²SCAN": 0.202, "PBEsol": 0.302, "RPBE": 0.165}], "agreement": {"margin": 0.02, "all methods": {"on_each_member's_sign": {"agree": 5, "disagree": 0}, "on_each_pair's_order": {"agree": 7, "disagree": 0, "too_close_to_tell": 3}}, "PBEsol against r²SCAN": {"on_each_member's_sign": {"agree": 5, "disagree": 0}, "on_each_pair's_order": {"agree": 7, "disagree": 0, "too_close_to_tell": 3}, "mean_difference": 0.121, "mean_absolute_difference_as_percent_of_the_mean_size": 35.4, "mean_absolute_difference_in_changes_between_members_as_percent_of_their_mean_size": 18.0}, "RPBE against r²SCAN": {"on_each_member's_sign": {"agree": 5, "disagree": 0}, "on_each_pair's_order": {"agree": 8, "disagree": 0, "too_close_to_tell": 2}, "mean_difference": -0.0568, "mean_absolute_difference_as_percent_of_the_mean_size": 16.7, "mean_absolute_difference_in_changes_between_members_as_percent_of_their_mean_size": 14.4}}}, {"quantity": "the work of separation, in J/m²", "methods_and_checks": ["DFT at 0 K in the DFT code, on the lowest form that a search with potentials found, but for any that was set aside. r²SCAN relaxed it, and PBEsol and RPBE are single points, scaled to their own bulk volumes. The parted faces keep the boundary's repeat, with no larger reconstruction, and may keep part of the boundary. This sort missed its lab check, of clean boundaries in metals. The median of three of our higher-energy boundaries stood for a polycrystal. The energies were measured hot, and ours are at 0 K. Works of separation are unchecked."], "members": [{"member": "21.8°, Σ21 (541)[-111] symmetric tilt boundary", "note": "The grains are distorted even in their middles (an atom's neighbours lie up to 0.18 Å from their places), so the two boundaries interact. ", "r²SCAN": 1.76, "PBEsol": 1.97, "RPBE": 1.0}, {"member": "27.8°, Σ13 (431)[-111] symmetric tilt boundary", "note": "The grains are distorted even in their middles (an atom's neighbours lie up to 0.13 Å from their places), so the two boundaries interact. ", "r²SCAN": 1.72, "PBEsol": 1.91, "RPBE": 0.98}, {"member": "38.2°, Σ7 (321)[-111] symmetric tilt boundary", "r²SCAN": 1.75, "PBEsol": 1.93, "RPBE": 1.01}, {"member": "46.8°, Σ19 (532)[-111] symmetric tilt boundary", "r²SCAN": 1.68, "PBEsol": 1.87, "RPBE": 0.95}, {"member": "60.0°, Σ3 (112)[1-10] symmetric tilt boundary", "r²SCAN": 1.8, "PBEsol": 2.01, "RPBE": 1.06}], "agreement": {"margin": 0.04, "all methods": {"on_each_member's_sign": {"agree": 5, "disagree": 0}, "on_each_pair's_order": {"agree": 5, "disagree": 0, "too_close_to_tell": 5}}, "PBEsol against r²SCAN": {"on_each_member's_sign": {"agree": 5, "disagree": 0}, "on_each_pair's_order": {"agree": 5, "disagree": 0, "too_close_to_tell": 5}, "mean_difference": 0.196, "mean_absolute_difference_as_percent_of_the_mean_size": 11.3, "mean_absolute_difference_in_changes_between_members_as_percent_of_their_mean_size": 28.6}, "RPBE against r²SCAN": {"on_each_member's_sign": {"agree": 5, "disagree": 0}, "on_each_pair's_order": {"agree": 5, "disagree": 0, "too_close_to_tell": 5}, "mean_difference": -0.742, "mean_absolute_difference_as_percent_of_the_mean_size": 42.6, "mean_absolute_difference_in_changes_between_members_as_percent_of_their_mean_size": 21.4}}}, {"quantity": "the excess volume, in Å³/Å²", "methods_and_checks": ["DFT at 0 K in the DFT code, on the lowest form that a search with potentials found, but for any that was set aside. r²SCAN relaxed it, and PBEsol and RPBE are single points, scaled to their own bulk volumes. The parted faces keep the boundary's repeat, with no larger reconstruction, and may keep part of the boundary. This sort missed its lab check, of clean boundaries in metals. The median of three of our higher-energy boundaries stood for a polycrystal. The energies were measured hot, and ours are at 0 K. Works of separation are unchecked."], "members": [{"member": "21.8°, Σ21 (541)[-111] symmetric tilt boundary", "note": "The grains are distorted even in their middles (an atom's neighbours lie up to 0.18 Å from their places), so the two boundaries interact. ", "r²SCAN": 0.28}, {"member": "27.8°, Σ13 (431)[-111] symmetric tilt boundary", "note": "The grains are distorted even in their middles (an atom's neighbours lie up to 0.13 Å from their places), so the two boundaries interact. ", "r²SCAN": 0.32}, {"member": "38.2°, Σ7 (321)[-111] symmetric tilt boundary", "r²SCAN": 0.29}, {"member": "46.8°, Σ19 (532)[-111] symmetric tilt boundary", "r²SCAN": 0.3}, {"member": "60.0°, Σ3 (112)[1-10] symmetric tilt boundary", "r²SCAN": 0.23}]}]}